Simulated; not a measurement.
{"formula": "C7H15N3O5", "space_group": "P2_1", "property": "effective masses", "method": {"name": "r²SCAN+rVV10 without spin–orbit coupling or phonons, as the bare bands' conductivity masses, averaged over each edge's carriers at 300 K", "program": "The DFT code and BoltzTraP2 26.3.1"}, "notes": ["A carrier's mass is the harmonic mean over directions.", "The distance to the next band is the least at one k-point, among the states within 0.1 eV of the edge.", "A density-of-states mass gives the effective density of states at 300 K, and can lie under the conductivity mass where a band isn't parabolic.", "Values are capped at 50 mₑ. A heavier mass is only rough, and the interpolation's noise can make it far too light.", "Coordinates of k are in the reciprocal axes of the conventional cell.", "The remaining notes are on the crystal's structure and ground state.", "In a crystal of molecules, the gap in r²SCAN+rVV10 was typically 35 to 45% narrower than by G₀W₀ in our tests."], "caution": "Some of these results are doubtful; see the notes after them.", "structure": {"cell": {"a": 7.623, "b": 5.313, "c": 12.057, "beta": 103.03}, "sites": [["C", "2a", 0.0959, 0.005, 0.2519], ["C", "2a", 0.2148, 0.0154, 0.7307], ["C", "2a", 0.2273, 0.1981, 0.9155], ["C", "2a", 0.2523, 0.1873, 0.2853], ["C", "2a", 0.3025, 0.4107, 0.9982], ["C", "2a", 0.3258, 0, 0.642], ["C", "2a", 0.3394, 0.2308, 0.1852], ["H", "2a", -0.011, 0.3934, 0.4856], ["H", "2a", -0.0007, 0.0797, 0.1788], ["H", "2a", 0.0291, 0.9791, 0.3222], ["H", "2a", 0.0757, 0.0587, 0.6877], ["H", "2a", 0.1226, 0.4429, 0.1065], ["H", "2a", 0.1433, 0.8233, 0.2277], ["H", "2a", 0.1653, 0.5432, 0.5291], ["H", "2a", 0.2078, 0.3646, 0.3151], ["H", "2a", 0.2152, 0.8277, 0.7678], ["H", "2a", 0.2535, 0.5914, 0.96], ["H", "2a", 0.3301, 0.0182, 0.4461], ["H", "2a", 0.3776, 0.3235, 0.8055], ["H", "2a", 0.4491, 0.4131, 0.0129], ["H", "2a", 0.4493, 0.9226, 0.3537], ["H", "2a", 0.4892, 0.2052, 0.4134], ["O", "2a", 0.1186, 0.0429, 0.9371], ["O", "2a", 0.1196, 0.3763, 0.5048], ["O", "2a", 0.2652, 0.8531, 0.5583], ["O", "2a", 0.471, 0.1157, 0.6543], ["O", "2a", 0.4813, 0.1247, 0.1796], ["N", "2a", 0.2494, 0.3849, 0.1046], ["N", "2a", 0.2847, 0.1958, 0.8188], ["N", "2a", 0.3885, 0.0792, 0.3806]], "relaxed_in": "r²SCAN+rVV10", "starting_structure": "a measured one from the Crystallography Open Database"}, "values": {"electron_mass_mₑ": 8.9, "electron_masses_by_direction_mₑ": {"at 10° from a": 4.3, "along b": 13, "at 10° from the normal to the ab plane": 30}, "electron_density_of_states_mass_mₑ": 7.7, "effective_density_of_conduction_states_at_300_K_per_cm3": 5.3e+20, "conduction_bottom_at": "Γ", "distance_to_the_next_conduction_band_eV": 0.0, "hole_mass_mₑ": 29, "hole_masses_by_direction_mₑ": {"along b": 13, "at 2° from a": 42, "at 2° from the normal to the ab plane": "over 50"}, "hole_density_of_states_mass_mₑ": 12, "effective_density_of_valence_states_at_300_K_per_cm3": 1e+21, "valence_top_at": "Γ", "distance_to_the_next_valence_band_eV": 0.0}, "ground_state": {"method": "r²SCAN+rVV10", "program": "dft", "energy_above_hull_meV_per_atom": 109, "magnetic_order": "none"}, "notes_on_the_results": {"notes": ["Holes, whose edge lies at Γ: 13.3 mₑ along b, 42.5 at 2° from a and 180 at 2° from the normal to the ab plane, with a harmonic mean of 28.7. Their density-of-states mass, with all bands and valleys, is 12.0 mₑ. At the edge's own wavevector, the next band lies 0.11 eV lower. Among the states within 0.1 eV of the edge, that vertical distance falls to zero.", "HSE06 puts the conduction bottom at zone-boundary point k = (0, 0, 0.5), so the electrons' masses may differ from these.", "HSE06 puts the valence top at zone-boundary point k = (0, 0, 0.5), so the holes' masses may differ from these."], "on_the_method": {"known_error": "We have no test on crystals of molecules or on bands as narrow as its electrons' and holes', whose masses depend strongly on the functional, and whose real carriers often hop as small polarons."}}, "run_times": {"this_property": ["r²SCAN+rVV10 single point with band energies, 5 runs (60 atoms, 18 k-points): from 10 s (bands at 2 k-points) to 1.9 min (bands at 320 k-points) on 16 vCPUs (AMD EPYC), summing to 4.5 min.", "BoltzTraP2, band interpolation and Boltzmann transport (60 atoms, 13 bands, 156 irreducible k-points): 4 s on 4 vCPUs (AMD EPYC).", "Together these used 73 vCPU-minutes."]}}